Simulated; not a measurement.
{"formula": "In2S3", "space_group": "C2/m", "property": "relaxed structure and formation energy", "method": {"name": "r²SCAN", "program": "dft", "known_error": "On compounds other than oxides and halides in our tests, it missed measured formation enthalpies by 0.06 eV per atom and volumes by 1.6% on average. Its competing phases and elements may have used any of our builds. Put on one zero, their energies agreed within 0.13 meV per atom in nine of ten, but about one magnetic run in fifty ended in another state."}, "notes": ["A learned potential took the relaxation's first steps, and DFT finished it. No distortion of lower symmetry was looked for, except any that an order of spins or orbitals brings, so the crystal may be unstable against one.", "The hull is built from a list of measured and predicted phases of these elements, in the same method. Most of those were relaxed by a learned potential and then loosely by DFT, which in a few left the potential's cell as it was.", "A label such as In1 counts that element's sites, in the structure's order.", "The formation energy is relative to tetragonal In and orthorhombic S₈.", "The gap in r²SCAN is typically 20 to 30% too narrow, by our tests."], "values": {"formation_energy_eV_per_atom": -0.735, "energy_above_hull_meV_per_atom": 32, "cohesive_energy_eV_per_atom": 3.47, "band_gap_eV": 1.33, "gap_is_direct": false, "least_direct_gap_eV": 1.4, "density_g_per_cm3": 4.66, "volume_Å3_per_atom": 23.23, "magnetic_order": "none", "dimensions_of_bonding": 3, "is_polar": false, "nearest_neighbours_Å": {"In–S": 2.57}, "neighbours": {"In1": "6 S (4 at 2.58 and 2 at 2.79 Å) [InS₆ octahedron]", "In2": "6 S (2 at 2.60 and 4 at 2.69 Å) [InS₆ octahedron, angles 86 to 94°]", "In3": "6 S (2 at 2.57, 2 at 2.60 and 2 at 2.76 Å) [InS₆ octahedron, angles 83 to 93°]", "S1": "4 In (3 at 2.60 and 1 at 2.79 Å)", "S2": "4 In at 2.57 to 2.76 Å"}, "shortest_distances_of_other_pairs_Å": {"In–In": 3.6}, "lowest_mixture_of_other_formulas": [{"formula": "In11S16", "space_group": "P-4m2", "share_of_atoms": 0.982, "formation_energy_eV_per_atom": -0.744, "structure_is_from": "the Materials Project"}, {"formula": "S", "share_of_atoms": 0.018}], "energy_above_that_mixture_meV_per_atom": -4}, "measured": ["Measured on In2S3 (I41/amd): band gap 2.12 eV (powder, optical characterisation).", "Measured on In2S3 (I41/amd): band gap 1.96 eV.", "Measured on In2S3 (β, I41/amd): band gap 2.0 eV (direct).", "Measured on In2S3 (I41/amd): cohesive energy 3.45 eV per atom (heats of formation).", "Measured on In2S3 (β, I41/amd): density 4.63 g/cm³ (300 K).", "Measured on In2S3 (β, I41/amd): density 4.61 g/cm³.", "Measured on In2S3 (I41/amd): density 4.63 g/cm³.", "Measured on In2S3 (I41/amd): formation enthalpy -356 kJ/mol.", "Measured on In2S3 (I41/amd): formation enthalpy -356 kJ/mol, or -0.738 eV/atom.", "Measured on In2S3 (I41/amd): formation enthalpy -85 kcal/mol (298 K).", "Measured on In2S3 (β, I41/amd): smallest direct gap 2.0 eV (300 K, optical).", "Measured on In2S3 (β, I41/amd): smallest direct gap 2.03 eV (300 K, optical).", "Measured on In2S3 (R-3c): volume 21.83 Å³/atom (diffraction)."], "structure": {"cell": {"a": 6.575, "b": 11.39, "c": 6.594, "beta": 109.81}, "sites": [["In", "2a", 0, 0, 0], ["In", "2d", 0, 0.5, 0.5], ["In", "4g", 0, 0.3419, 0], ["S", "4i", 0.2615, 0, 0.7434], ["S", "8j", 0.2478, 0.3397, 0.7711]], "relaxed_in": "r²SCAN", "before_relaxation": {"source": "a calculated one from the Alexandria database", "space_group": "C2/m", "cell": {"a": 6.634, "b": 11.499, "c": 6.667, "beta": 109.93}, "sites": [["In", "2a", 0, 0, 0], ["In", "2d", 0, 0.5, 0.5], ["In", "4g", 0, 0.3434, 0], ["S", "4i", 0.261, 0, 0.7425], ["S", "8j", 0.2471, 0.34, 0.7729]]}}, "notes_on_the_results": {"notes": ["Through their 6 S, In1 and In3 each share edges with 8 In, and corners with 2 In (In–S–In 172 to 179°). Through its 6 S, In2 shares edges with 6 In, and corners with 6 In (In–S–In 172 to 179°).", "The crystal lies 32 meV per atom above another structure of this formula, a measured one (COD 4000813) in space group I4_1/amd. That structure has a formation energy of −0.767 eV per atom and 24.1 Å³ per atom, and is listed with 40 atoms in its primitive cell. On its own mesh of k-points, that structure's gap is 1.4 eV in r²SCAN.", "No moments survive from a start with parallel spins.", "The band gap is indirect, from a point near k = (0.43, 0, −0.6) to a point near k = (0.35, 1, −0.4). At their nearest, the two edges' k-points lie 0.22 Å⁻¹ apart. The least direct gap lies at a point near k = (0.63, 0, −0.58). Here k is in the reciprocal axes of the conventional cell."]}, "run_times": {"relaxation_and_ground_state": ["The learned potential PET-MAD, first guess at the structure, which DFT may not use (10 atoms): 13 s on 4 vCPUs (AMD EPYC).", "r²SCAN single point, 2 runs (10 atoms): 12 s (36 k-points, spin-polarised) and 19 s (192 k-points) on 4 vCPUs (AMD EPYC).", "r²SCAN relaxation (10 atoms, 36 k-points, 4 steps): 14 s on 4 vCPUs (AMD EPYC).", "r²SCAN single point with band energies (10 atoms, 36 k-points, bands at 99 k-points): 9 s on 16 vCPUs (AMD EPYC).", "r²SCAN single point with band energies, 2 runs (10 atoms, 36 k-points): 12 s (bands at 30 k-points) and 13 s (bands at 37 k-points) on 4 vCPUs (AMD EPYC).", "Together these used 7.9 vCPU-minutes."]}}